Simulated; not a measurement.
{"formula": "TlV2O4(IO3)3", "space_group": "Ima2", "property": "band gap", "method": {"name": "HSE06, without phonons or spin–orbit coupling, but for the values that name the coupling", "program": "dft", "known_error": "In our tests on 25 oxides of early transition metals to which it gave 2 to 4 eV, HSE06 missed the measured gap, mostly an edge of absorption, by 0.4 eV on average, and was usually too wide."}, "notes": ["HSE06's band edges were sought on its k-mesh, at points where the ground state's bands lie at or near their edges, and where its own levels pointed to a narrower gap. So a place that symmetry doesn't fix is usually taken from those bands, and is only rough.", "The change that spin–orbit coupling makes to the gap is from HSE06 made self-consistent with it.", "In our tests on five halides of Tl or Pb, HSE06's gap with the coupling was 0.4 to 1.0 eV narrower than the measured one.", "Coordinates of k are in the reciprocal axes of the conventional cell."], "values": {"band_gap_eV": 2.76, "gap_type": "indirect, but nearly direct", "valence_top_at": "near k = (0.83, 0, 0)", "conduction_bottom_at": "zone-boundary point k = (1, 0, 0)", "least_direct_gap_eV": 2.77, "least_direct_gap_at": "zone-boundary point k = (1, 0, 0)", "band_gap_with_spin_orbit_eV": 2.75, "gap_type_with_spin_orbit": "direct, or nearly so", "least_direct_gap_with_spin_orbit_eV": 2.75}, "structure": {"cell": {"a": 13.827, "b": 10.338, "c": 8.085}, "sites": [["Tl", "4b", 0.25, 0.1049, 0.0097], ["V", "8c", 0.1291, 0.0168, 0.4728], ["I", "4b", 0.25, 0.7239, 0.2197], ["I", "8c", 0.0105, 0.2464, 0.2427], ["O", "4a", 0, 0, 0.5155], ["O", "4b", 0.25, 0.5173, 0.8913], ["O", "4b", 0.25, 0.6577, 0.4249], ["O", "8c", 0.0335, 0.1608, 0.9254], ["O", "8c", 0.0974, 0.6548, 0.8027], ["O", "8c", 0.1021, 0.1149, 0.2722], ["O", "8c", 0.1528, 0.1358, 0.5945], ["O", "8c", 0.1496, 0.6219, 0.1385]], "relaxed_in": "r²SCAN", "starting_structure": "a measured one from the Crystallography Open Database"}, "ground_state": {"method": "r²SCAN", "program": "dft", "energy_above_hull_meV_per_atom": 6, "band_gap_eV": 1.81, "band_gap_with_spin_orbit_eV": 1.81, "magnetic_order": "none"}, "notes_on_the_results": {"notes": ["At their nearest, the two edges' k-points lie 0.08 Å⁻¹ apart."]}, "run_times": {"this_property": ["HSE06 single point with band energies (38 atoms, 3×3×3 k-mesh, bands at 6 k-points): 72 s on 32 vCPUs (AMD EPYC).", "HSE06 single point with band energies (38 atoms, 2×2×2 k-mesh, bands at 1 k-point): 23 s on 16 vCPUs (AMD EPYC).", "HSE06+SOC single point with band energies (38 atoms, 2×2×2 k-mesh, bands at 1 k-point): 1.8 min on 32 vCPUs (AMD EPYC).", "Together these used 1.7 vCPU-hours."]}}